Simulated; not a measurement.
{"formula": "Al3CrO6", "space_group": "R3", "property": "band gap and magnetic moments under pressure", "method": {"name": "r²SCAN+U (U = 1 eV on Cr), from cells of slightly less and more volume with the shape and atoms relaxed, at 0 K", "program": "dft", "known_error": "In our tests of r²SCAN on nine mostly stiff crystals without moments, the gap's dE/d ln V was on average 1.0 eV from the measured one and its dE/dP 7 meV per GPa, though a soft crystal's error per GPa can be many times that, and those tests say nothing of a magnet's slopes."}, "notes": ["The remaining notes are on the crystal's structure and ground state.", "In our tests on oxides, the gap in r²SCAN with a U missed measured ones by 0.5 eV on average, and was about as often too wide as too narrow.", "r²SCAN+U can choose the wrong magnetic order, or give one to a crystal that really has none."], "structure": {"cell": {"a": 4.823, "c": 13.136}, "sites": [["Al", "3a", 0, 0, 0], ["Al", "3a", 0, 0, 0.2021], ["Al", "3a", 0, 0, 0.4986], ["Cr", "3a", 0, 0, 0.7007], ["O", "9b", 0.0039, 0.6901, 0.5993], ["O", "9b", 0.0147, 0.3066, 0.1021]], "relaxed_in": "r²SCAN+U (U = 1 eV on Cr)", "starting_structure": "a calculated one from the Materials Project"}, "values": {"gap_slope_with_pressure_meV_per_GPa": 11.8, "gap_slope_with_log_volume_eV": -2.95, "least_direct_gap_slope_with_log_volume_eV": -3.03, "log_moment_slope_with_log_volume": 0.14, "hydrostatic_bulk_modulus_GPa": 250}, "ground_state": {"method": "r²SCAN+U", "program": "dft", "energy_above_hull_meV_per_atom": 16, "band_gap_eV": 4.05, "magnetic_order": "antiferromagnetic"}, "notes_on_the_results": {"notes": ["With 2% less and more volume (steps of 0.02 in ln V), and the shape and atoms relaxed, in the same magnetic order, the pressure changes by +5.20 and −4.79 GPa, which is a bulk modulus of 250 GPa. Each 1% of volume changes a by 0.32% and c by 0.36%.", "The r²SCAN+U gap changes by +59 meV when squeezed and by −59 meV when stretched, so dE/d ln V is −2.95 eV and dE/dP is 11.8 meV per GPa.", "The least direct gap changes by +60 meV when squeezed and by −61 meV when stretched, so its dE/d ln V is −3.03 eV and its dE/dP is 12.1 meV per GPa.", "The integral of the spin density's size, which is 0.32 μB per atom, changes by −0.27% when squeezed and by +0.29% when stretched, so d ln m/d ln V is 0.14."]}, "run_times": {"this_property": ["r²SCAN+U relaxation in a fixed cell, 9 runs (20 atoms, 210 k-points, spin-polarised): from 34 s (3 steps) to 63 s (5 steps) on 16 vCPUs (AMD EPYC), summing to 7.0 min.", "r²SCAN+U single point with band energies, 3 runs (20 atoms, 210 k-points, spin-polarised): from 29 s to 36 s (both of those: bands at 81 k-points) on 16 vCPUs (AMD EPYC), summing to 94 s.", "Together these used 2.3 vCPU-hours."]}}